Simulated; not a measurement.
{"formula": "Mg2ZnIn", "space_group": "P4/mmm", "property": "relaxed structure and formation energy", "method": {"name": "r²SCAN", "program": "dft", "known_error": "On alloys and other crystals with few anions or none in our tests, it missed measured formation enthalpies by 0.05 eV per atom and volumes by 1.5% on average. Its competing phases and elements may have used any of our builds. Put on one zero, their energies agreed within 0.13 meV per atom in nine of ten, but about one magnetic run in fifty ended in another state."}, "notes": ["A learned potential took the relaxation's first steps, and DFT finished it. No distortion of lower symmetry was looked for, except any that an order of spins or orbitals brings, so the crystal may be unstable against one.", "The hull is built from a list of measured and predicted phases of these elements, in the same method. Most of those were relaxed by a learned potential and then loosely by DFT, which in a few left the potential's cell as it was.", "The states at the Fermi level are averaged over about 0.1 eV.", "The formation energy is relative to hcp Mg, hcp Zn and tetragonal In.", "Our list of phases has no other structure of this formula, so none was compared."], "values": {"formation_energy_eV_per_atom": -0.09, "energy_above_hull_meV_per_atom": 55, "cohesive_energy_eV_per_atom": 1.91, "band_gap_eV": 0.0, "states_at_fermi_level_per_eV_per_atom": 0.34, "unenhanced_sommerfeld_coefficient_mJ_per_K2_per_mol_of_atoms": 0.81, "density_g_per_cm3": 4.72, "volume_Å3_per_atom": 20.12, "magnetic_order": "none", "dimensions_of_bonding": 3, "is_polar": false, "nearest_neighbours_Å": {"Mg–Zn": 2.84, "In–In": 3.17}, "neighbours": {"Mg": "4 Zn at 2.84 Å, 4 Mg at 3.17 Å and 4 In at 3.19 Å", "Zn": "8 Mg at 2.84 Å and 4 Zn at 3.17 Å [distorted cuboctahedron]", "In": "4 In at 3.17 Å and 8 Mg at 3.19 Å [cuboctahedron]"}, "lowest_mixture_of_other_formulas": [{"formula": "Mg2In", "space_group": "P-62m", "share_of_atoms": 0.375, "formation_energy_eV_per_atom": -0.13, "structure_is_from": "the Materials Project"}, {"formula": "MgZn2", "space_group": "P6_3/mmc", "share_of_atoms": 0.375, "formation_energy_eV_per_atom": -0.165, "structure_is_from": "the Materials Project"}, {"formula": "MgIn", "space_group": "P4/mmm", "share_of_atoms": 0.25, "formation_energy_eV_per_atom": -0.136, "structure_is_from": "the Materials Project"}], "energy_above_that_mixture_meV_per_atom": 55}, "structure": {"cell": {"a": 3.167, "c": 8.028}, "sites": [["Mg", "2g", 0, 0, 0.2175], ["Zn", "1c", 0.5, 0.5, 0], ["In", "1d", 0.5, 0.5, 0.5]], "relaxed_in": "r²SCAN", "before_relaxation": {"source": "a calculated one from the Alexandria database", "space_group": "P4/mmm", "cell": {"a": 3.198, "c": 8.142}, "sites": [["Mg", "2g", 0, 0, 0.2189], ["Zn", "1c", 0.5, 0.5, 0], ["In", "1d", 0.5, 0.5, 0.5]]}}, "notes_on_the_results": {"notes": ["The relaxed crystal is itself among the listed phases, one from Alexandria.", "No lower state came from starting with parallel or opposed spins."]}, "run_times": {"relaxation_and_ground_state": ["The learned potential PET-MAD, first guess at the structure, which DFT may not use (4 atoms): 10 s on 4 vCPUs (Intel Xeon).", "r²SCAN single point, 10 runs: from 5 s (4 atoms, 384 k-points, light settings) to 13 s (8 atoms, 256 k-points, spin-polarised, light settings) on 4 vCPUs (AMD EPYC), summing to 81 s.", "r²SCAN relaxation (4 atoms, 432 k-points, 5 steps): 12 s on 4 vCPUs (AMD EPYC).", "r²SCAN relaxation (4 atoms, 2,700 k-points, 6 steps): 12 s on 16 vCPUs (AMD EPYC).", "r²SCAN single point with band energies (4 atoms, 588 k-points, bands at 256 k-points): 10 s on 4 vCPUs (AMD EPYC).", "Together these used 11 vCPU-minutes."]}}